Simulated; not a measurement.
{"material": "amorphous Fe₆₈Nb₁₆Si₁₆", "nominal_atomic_percent": {"Fe": 68.0, "Nb": 16.0, "Si": 16.0}, "how_its_cells_were_made": "The learned potential PET-OMat-S 1.0 cooled 4 melts of about 100 atoms (starting temperature 1700 to 2200 K) at 18 to 24 K/ps, with its pressure corrected to DFT's, to 45% of their starting temperature, and then to 300 K in a few ps. VASP, in r²SCAN at one k-point, with collinear spin from a ferromagnetic start, then relaxed each glass's atoms and volume at 0 K. So fast a quench leaves more disorder than a real glass has, and the composition may really crystallise or unmix.", "cell": "Number 2 of 4. One cell's values scatter about the glass's.", "atoms_in_the_cell": {"Fe": 68, "Nb": 16, "Si": 16}, "structure": {"method": "A learned potential's quench, relaxed in r²SCAN by VASP.", "cubic_cell_side_angstrom": 10.885, "positions_angstrom": {"Fe": [[5.72, 8.67, 7.67], [5.41, 9.09, 5.36], [0.01, 1.69, 10.68], [10.68, 2.84, 4.61], [3.82, 1.29, 9.13], [2.35, 9.56, 2.64], [9.85, 9.12, 5.22], [0.44, 7.67, 6.71], [10.45, 4.4, 0.25], [8.48, 7.15, 2.68], [6.52, 5.74, 10.07], [10.36, 6.87, 4.23], [0.74, 6.71, 10.75], [2.0, 7.02, 8.51], [2.23, 5.21, 1.26], [8.77, 2.77, 1.12], [5.97, 2.54, 5.99], [10.37, 9.78, 10.44], [1.03, 1.51, 6.27], [7.61, 9.89, 6.6], [5.8, 9.87, 0.69], [7.74, 7.5, 8.6], [6.77, 7.22, 1.11], [6.59, 6.79, 6.46], [1.8, 7.13, 2.73], [3.77, 5.9, 3.47], [4.9, 5.63, 1.21], [9.38, 0.69, 5.71], [4.7, 10.17, 3.11], [10.16, 5.0, 5.65], [1.9, 8.77, 0.22], [3.05, 8.62, 6.79], [4.78, 6.64, 8.5], [1.28, 8.64, 4.59], [1.15, 4.76, 3.57], [2.82, 1.02, 2.65], [7.44, 3.36, 9.92], [5.19, 0.23, 7.2], [9.21, 7.25, 0.23], [8.97, 5.54, 9.44], [3.56, 10.69, 0.63], [1.4, 2.59, 8.58], [7.85, 1.44, 7.61], [0.73, 10.07, 6.39], [8.21, 9.42, 0.8], [5.95, 3.43, 0.9], [7.35, 0.62, 1.85], [10.01, 2.9, 6.96], [4.33, 6.64, 6.02], [9.37, 4.48, 3.05], [2.45, 0.14, 7.66], [6.78, 4.98, 2.75], [9.06, 6.94, 6.72], [5.05, 1.28, 1.88], [0.11, 5.17, 8.03], [8.58, 1.01, 10.33], [8.76, 10.1, 3.4], [9.55, 9.24, 7.7], [5.84, 7.04, 3.8], [7.68, 9.97, 9.18], [1.09, 9.18, 8.66], [8.97, 1.74, 3.34], [5.54, 4.61, 4.8], [9.7, 3.11, 9.24], [7.74, 8.23, 4.8], [4.51, 1.8, 4.37], [2.86, 4.99, 7.65], [1.16, 0.11, 1.22]], "Nb": [[6.72, 0.4, 4.59], [1.94, 6.23, 5.44], [8.15, 3.18, 5.1], [7.81, 4.53, 7.41], [0.42, 0.29, 3.87], [3.78, 3.58, 2.66], [0.59, 2.69, 2.14], [4.23, 8.08, 1.56], [5.98, 1.04, 10.27], [3.83, 9.37, 9.32], [3.12, 10.73, 5.14], [10.66, 8.76, 2.16], [2.62, 2.42, 0.26], [10.43, 0.61, 8.28], [4.31, 4.09, 9.75], [3.53, 2.52, 6.8]], "Si": [[10.33, 7.42, 8.91], [10.71, 6.07, 1.93], [6.48, 2.65, 3.15], [1.26, 3.84, 6.33], [1.74, 0.23, 9.88], [5.82, 2.57, 8.25], [3.56, 8.18, 4.21], [6.76, 9.06, 2.74], [8.12, 5.11, 0.85], [3.27, 6.69, 10.45], [6.04, 8.17, 10.04], [9.76, 0.41, 1.53], [5.16, 4.66, 7.16], [1.68, 4.65, 9.82], [2.15, 2.42, 4.39], [7.99, 5.81, 4.73]]}}, "density": {"method": "The volume that VASP's r²SCAN gave after the learned potential's quench.", "known_error": "Against 31 measured amorphous metals it was 3% high on average, and its root-mean-square error in a change was 9%.", "g_per_cm3": 7.38}}